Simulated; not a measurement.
{"property": "hyperfine couplings of a paramagnetic defect, as ESR and ENDOR would see them", "host": "wurtzite GaN", "formula": "GaN", "defect": "Zn on a site of Ga next to a vacancy of Ga", "symbol": "Zn_Ga–v_Ga", "charge": -1, "spin_S": "3/2", "method": "Every coupling is calculated by DFT, and not measured, in the plane-wave PAW program VASP 6.6.1 (a patched build), with the tensors as in Szász, Hornos, Marsman and Gali (Phys. Rev. B 88, 075202). Each is under its method's name: the screened hybrid HSE06; DD-PBE0, an unscreened hybrid with a share of 1/ε∞ = 0.184 of exact exchange (with ε∞ from r²SCAN in our DFT code); the meta-GGA r²SCAN; or the GGA PBEsol. With less exact exchange a trapped carrier tends to spread further. The cell has 156 sites, on r²SCAN's lattice from our DFT code, with the Γ point alone, a cutoff of 405 eV and the PAW files Ga_d_GW, N and Zn_GW. The starting structure and the spin came from an earlier search over sites, shapes and spins, in r²SCAN and HSE06 in our DFT code. HSE06 relaxed it at that spin, aiming at forces under 0.05 eV/Å. Each method was then made self-consistent at that one structure and spin, from HSE06's orbitals. To show the one k-point's error, which is probably smaller in the hybrids, PBEsol was also run on a 2×2×2 Monkhorst–Pack mesh. The contact term includes VASP's perturbative term for the core's polarisation at N, which VASP finds with a GGA's potential in every method. It leaves out the frozen core's polarisation at Ga and Zn. No zero-field splitting is given, since this method can't give one for spins on heavier atoms or on separate anions. The calculation is scalar-relativistic, with no spin–orbit coupling, and so has no g shift and no orbital term. It has no vibrations either. Nuclear spins, moments and abundances are from EasySpin's table, after Stone (IAEA INDC(NDS)-0658 and 0650). For Zn the quadrupole moment is from Stone's later table (INDC(NDS)-0833).", "lab_check": "For nuclei other than transition-metal guests' own, the method passed its check against 73 measured couplings of 45 centres: HSE06's median error in a coupling's size was 7%, with 65 within 30%. DD-PBE0's was 7%, r²SCAN's 10% and PBEsol's 19%. HSE06's median error in 16 measured quadrupole couplings' sizes was 8%, and 58 of 71 centres had the point group of their source's model. Signs weren't checked, and many of the measured values were read from abstracts or from others' tables. Another 8 measured centres have no finished calculation.", "known_error": "In tests in HSE06 on a few centres, the largest coupling of the atom with the most spin changed by up to 7% in a cell twice as large (5 centres, in SiC, AlN, Si₃N₄ and HfO₂), by up to 3% with a higher cutoff and finer grids (9 centres), and by under 1% when relaxed further (10). In the first two of those tests, weaker couplings changed by up to 11% and 6%. All of those were at the Γ point. For five more centres in smaller cells of InGaZnO₄, In₂O₃ and ZnO, three of them at a mean-value point, the higher cutoff and finer grids changed none by over 4%. In narrower gaps the spin reaches further, and the errors are larger: for Se⁺ in Si, in PBEsol, 512 sites on a mesh changed the nearest Si's coupling by about 20%, and a weaker one by over a factor of two. Each PAW file was tested on a few small radicals or free ions, against all-electron X2C in PySCF in the same functional, with the coupling's operator by our own code. Each isotope below has VASP's error in a for the worst test with s-like spin, and for the worst with pure p or d spin, whose a comes from polarisation alone, where there was such a test. Those errors are percentages of the all-electron HSE06 value, and a positive one lies on the side away from zero. With p or d spin, much of r²SCAN's and PBEsol's difference from HSE06 in a is this error in the core's treatment, so b and the atoms' spins compare the functionals more fairly. The field gradients weren't tested in that way. Quadrupole couplings of B, Zn, Ga, Ge and In may be somewhat off. Searching 61 defects again, with three times the random moves, found a lower state at 7 of their 183 stable charges (4%).", "definitions": "Couplings are for H = S·A·I, with the state's whole spin S, and include the sign of the isotope's magnetic moment. The isotropic part a is the contact term. The axial part b is half of the dipolar principal value of largest size, so an axial tensor has a + 2b along its axis and a − b across it. At g = 2, 28.0 MHz splits a line by 1 mT. Vzz is the electric field gradient's principal value of largest size, and η is |Vxx − Vyy|/|Vzz|. In the methods other than HSE06, b and Vzz are from the principal values whose axes lie nearest to HSE06's. An atom's spin is the net spin, in electrons, of all the space that is nearer to it than to any other atom, so a vacancy's is shared among its neighbours. The parts by angular momentum are those within its PAW sphere, which misses much of a diffuse orbital and can take in some of a neighbour's. Places are in Å from the defect's middle. They and the axes are in the Cartesian frame of the primitive cell below. A small v is a vacancy.", "notes": ["Another state, with Sz = 1/2, was relaxed too, and in HSE06 lies 0.03 eV above this one. That one has opposed spins, and so is a mixture of spin states, whose own energies usually lie further apart."], "structure_in_HSE06": {"in_words": "One Zn lies on a 4-fold site of Ga, with 4 N at 1.97 to 2.04 Å. A 4-fold site of Ga is empty, 3.19 Å from the Zn.", "atoms_as_element_x_y_z_spin": ["Zn -0.81 0.47 1.29 0.01", "N 0.86 -0.50 0.89 0.84", "N -0.78 2.38 0.65 0.00", "N -2.45 -0.51 0.65 0.00", "N 2.47 0.48 -1.94 0.21", "N -0.78 0.45 3.33 0.04", "N 0.81 -2.54 -2.00 0.81", "N -1.00 0.57 -2.01 0.83"]}, "spin_on_all_atoms_by_element": {"HSE06": {"Ga": -0.04, "N": 3.03, "Zn": 0.01}, "DD-PBE0": {"Ga": -0.03, "N": 3.02, "Zn": 0.01}, "r²SCAN": {"Ga": -0.05, "N": 3.03, "Zn": 0.01}, "PBEsol": {"Ga": 0.02, "N": 2.96, "Zn": 0.02}, "PBEsol on the mesh": {"Ga": 0.02, "N": 2.95, "Zn": 0.02}}, "isotopes": {"⁶⁷Zn": {"I": "5/2", "γ/2π_MHz/T": 2.669, "Q_barn": 0.122, "natural_abundance_percent": 4.1, "tests_on_radicals": {"with s-like spin": {"all_electron_a_in_HSE06_MHz": 577, "VASP's_error_percent": {"HSE06": -2, "r²SCAN": -1, "PBEsol": 0}}, "VASP's_error_in_b_in_HSE06_percent": 3}}, "⁶⁹Ga": {"I": "3/2", "γ/2π_MHz/T": 10.248, "Q_barn": 0.171, "natural_abundance_percent": 60.108, "tests_on_radicals": {"with s-like spin": {"all_electron_a_in_HSE06_MHz": 1783, "VASP's_error_percent": {"HSE06": -1, "r²SCAN": -3, "PBEsol": 0}}, "with pure p spin": {"all_electron_a_in_HSE06_MHz": -310, "VASP's_error_percent": {"HSE06": 22, "r²SCAN": 31, "PBEsol": 5}}, "VASP's_error_in_b_in_HSE06_percent": -2}}, "¹⁴N": {"I": "1", "γ/2π_MHz/T": 3.078, "Q_barn": 0.02044, "natural_abundance_percent": 99.632, "tests_on_radicals": {"with s-like spin": {"all_electron_a_in_HSE06_MHz": 127, "VASP's_error_percent": {"HSE06": 2, "r²SCAN": 13, "PBEsol": 5}}, "with pure p spin": {"all_electron_a_in_HSE06_MHz": 26.2, "VASP's_error_percent": {"HSE06": 6, "r²SCAN": 67, "PBEsol": 22}}, "VASP's_error_in_b_in_HSE06_percent": 3}}}, "about_the_shells": "No symmetry was imposed on the runs. The approximate point group has those of the crystal's operations that keep the nearby atoms within 0.07 Å (0.2 Å in a flexible network, if its bonds match), and the main spins and their couplings within 15%, in HSE06 or on a mesh if one was run. Spins and tensors are averaged over it, since the supercell and its k-point often have less symmetry than the defect. Where they split like nuclei by more than that, the group found is too low. A shell is the nuclei of one element that lie about as far from the defect's middle and whose principal values match within about 5% of the largest, by symmetry or by chance. Its values are their mean, and its place, neighbours and axis are those of one of them. Only the defect's own atoms, those with the most spin and the most strongly coupled are given, and none that lies nearly as close to the defect's image in the next cell. The values are for one frozen structure, whose spin can be gathered on fewer atoms than ESR finds. A real centre that hops or tunnels between like distortions shows their average, and one on another of the host's sites may differ.", "approximate_point_group": "C1", "shells": [{"nucleus": "⁶⁷Zn", "count": 1, "role": "the defect's own", "place_Å": "-0.81 0.47 1.29", "from_the_nearest_atom_with_the_most_spin_Å": 1.97, "neighbours": "4 N at 1.97 to 2.04 Å", "spin_on_each_atom": {"HSE06": 0.009, "DD-PBE0": 0.011, "r²SCAN": 0.013, "PBEsol": 0.024, "PBEsol on the mesh": 0.024}, "spin_in_its_sphere_in_HSE06": {"s": -0.005, "p": -0.005, "d": 0.019}, "isotropic_a_MHz": {"HSE06": -6.76, "DD-PBE0": -6.6, "r²SCAN": -7.56, "PBEsol": -6.25, "PBEsol on the mesh": -6.3}, "axial_b_MHz": {"HSE06": -0.71, "DD-PBE0": -0.79, "r²SCAN": -0.9, "PBEsol": -1.1, "PBEsol on the mesh": -1.12}, "principal_values_in_HSE06_MHz": [-8.18, -6.18, -5.91], "axis_of_b_in_HSE06": "0.52 0.85 0.01", "quadrupole_coupling_eQVzz/h_MHz": {"HSE06": 7.84, "DD-PBE0": 8.14, "r²SCAN": 8.63, "PBEsol": 9.63, "PBEsol on the mesh": 9.66}, "η_in_HSE06": 0.13}, {"nucleus": "⁶⁹Ga", "count": 1, "place_Å": "0.82 -2.35 1.31", "from_the_nearest_atom_with_the_most_spin_Å": 1.9, "neighbours": "4 N at 1.90 to 1.96 Å", "spin_on_each_atom": {"HSE06": -0.002, "DD-PBE0": -0.001, "r²SCAN": -0.004, "PBEsol": 0.001, "PBEsol on the mesh": 0.001}, "spin_in_its_sphere_in_HSE06": {"s": -0.006, "p": -0.01, "d": 0.011}, "isotropic_a_MHz": {"HSE06": -36.8, "DD-PBE0": -35.0, "r²SCAN": -37.7, "PBEsol": -31.8, "PBEsol on the mesh": -31.8}, "axial_b_MHz": {"HSE06": 0.75, "DD-PBE0": 0.7, "r²SCAN": 0.69, "PBEsol": 0.6, "PBEsol on the mesh": 0.6}, "principal_values_in_HSE06_MHz": [-38.0, -37.1, -35.3], "axis_of_b_in_HSE06": "-0.08 0.74 0.66", "quadrupole_coupling_eQVzz/h_MHz": {"HSE06": -11.3, "DD-PBE0": -11.5, "r²SCAN": -11.7, "PBEsol": -12.4, "PBEsol on the mesh": -12.5}, "η_in_HSE06": 0.81}, {"nucleus": "¹⁴N", "count": 1, "place_Å": "-1.00 0.57 -2.01", "from_the_nearest_atom_with_the_most_spin_Å": 3.6, "neighbours": "3 Ga at 1.93 Å", "spin_on_each_atom": {"HSE06": 0.832, "DD-PBE0": 0.798, "r²SCAN": 0.779, "PBEsol": 0.653, "PBEsol on the mesh": 0.664}, "spin_in_its_sphere_in_HSE06": {"s": 0.023, "p": 0.53}, "isotropic_a_MHz": {"HSE06": 11.9, "DD-PBE0": 10.8, "r²SCAN": 19.4, "PBEsol": 7.75, "PBEsol on the mesh": 7.91}, "core's_part_of_a_in_HSE06_MHz": -12.9, "axial_b_MHz": {"HSE06": 12.6, "DD-PBE0": 12.2, "r²SCAN": 12.0, "PBEsol": 9.73, "PBEsol on the mesh": 9.92}, "principal_values_in_HSE06_MHz": [37.1, -0.72, -0.63], "axis_of_b_in_HSE06": "0.83 -0.46 0.32", "quadrupole_coupling_eQVzz/h_MHz": {"HSE06": 4.1, "DD-PBE0": 3.84, "r²SCAN": 3.62, "PBEsol": 2.47, "PBEsol on the mesh": 2.59}, "η_in_HSE06": 0.04}, {"nucleus": "¹⁴N", "count": 1, "role": "the one with the most spin in HSE06", "place_Å": "0.86 -0.50 0.89", "neighbours": "2 Ga at 1.90 Å and 1 Zn at 1.97 Å", "spin_on_each_atom": {"HSE06": 0.842, "DD-PBE0": 0.819, "r²SCAN": 0.809, "PBEsol": 0.724, "PBEsol on the mesh": 0.729}, "spin_in_its_sphere_in_HSE06": {"s": 0.023, "p": 0.537}, "isotropic_a_MHz": {"HSE06": 11.8, "DD-PBE0": 10.9, "r²SCAN": 20.1, "PBEsol": 8.76, "PBEsol on the mesh": 8.72}, "core's_part_of_a_in_HSE06_MHz": -13.0, "axial_b_MHz": {"HSE06": 12.6, "DD-PBE0": 12.3, "r²SCAN": 12.2, "PBEsol": 10.4, "PBEsol on the mesh": 10.5}, "principal_values_in_HSE06_MHz": [37.0, -0.8, -0.7], "axis_of_b_in_HSE06": "-0.08 0.03 1.00", "quadrupole_coupling_eQVzz/h_MHz": {"HSE06": 4.42, "DD-PBE0": 4.24, "r²SCAN": 4.06, "PBEsol": 3.18, "PBEsol on the mesh": 3.27}, "η_in_HSE06": 0.29}, {"nucleus": "⁶⁹Ga", "count": 1, "place_Å": "2.44 0.46 1.30", "from_the_nearest_atom_with_the_most_spin_Å": 1.9, "neighbours": "4 N at 1.90 to 1.97 Å", "spin_on_each_atom": {"HSE06": -0.004, "DD-PBE0": -0.003, "r²SCAN": -0.005, "PBEsol": 0.001, "PBEsol on the mesh": 0.001}, "spin_in_its_sphere_in_HSE06": {"s": -0.006, "p": -0.011, "d": 0.01}, "isotropic_a_MHz": {"HSE06": -35.9, "DD-PBE0": -34.3, "r²SCAN": -37.0, "PBEsol": -31.8, "PBEsol on the mesh": -31.7}, "axial_b_MHz": {"HSE06": 0.53, "DD-PBE0": 0.5, "r²SCAN": 0.54, "PBEsol": 0.48, "PBEsol on the mesh": 0.51}, "principal_values_in_HSE06_MHz": [-36.7, -36.2, -34.9], "axis_of_b_in_HSE06": "-0.57 -0.23 0.79", "quadrupole_coupling_eQVzz/h_MHz": {"HSE06": 14.1, "DD-PBE0": 14.0, "r²SCAN": 14.0, "PBEsol": 13.8, "PBEsol on the mesh": 13.8}, "η_in_HSE06": 0.83}, {"nucleus": "¹⁴N", "count": 1, "place_Å": "0.81 -2.54 -2.00", "from_the_nearest_atom_with_the_most_spin_Å": 3.54, "neighbours": "3 Ga at 1.93 Å", "spin_on_each_atom": {"HSE06": 0.809, "DD-PBE0": 0.767, "r²SCAN": 0.742, "PBEsol": 0.614, "PBEsol on the mesh": 0.625}, "spin_in_its_sphere_in_HSE06": {"s": 0.023, "p": 0.518}, "isotropic_a_MHz": {"HSE06": 12.1, "DD-PBE0": 10.9, "r²SCAN": 18.8, "PBEsol": 7.74, "PBEsol on the mesh": 7.97}, "core's_part_of_a_in_HSE06_MHz": -12.5, "axial_b_MHz": {"HSE06": 12.3, "DD-PBE0": 11.7, "r²SCAN": 11.5, "PBEsol": 9.18, "PBEsol on the mesh": 9.37}, "principal_values_in_HSE06_MHz": [36.7, -0.21, -0.17], "axis_of_b_in_HSE06": "0.03 0.95 0.31", "quadrupole_coupling_eQVzz/h_MHz": {"HSE06": 3.92, "DD-PBE0": 3.59, "r²SCAN": 3.33, "PBEsol": 2.17, "PBEsol on the mesh": 2.28}, "η_in_HSE06": 0.03}, {"nucleus": "⁶⁹Ga", "count": 1, "place_Å": "-0.77 0.45 -3.92", "from_the_nearest_atom_with_the_most_spin_Å": 5.16, "neighbours": "4 N at 1.93 to 1.95 Å", "spin_on_each_atom": {"HSE06": -0.003, "DD-PBE0": -0.002, "r²SCAN": -0.005, "PBEsol": 0.0, "PBEsol on the mesh": 0.0}, "spin_in_its_sphere_in_HSE06": {"s": -0.006, "p": -0.011, "d": 0.01}, "isotropic_a_MHz": {"HSE06": -33.4, "DD-PBE0": -31.9, "r²SCAN": -34.5, "PBEsol": -28.1, "PBEsol on the mesh": -27.9}, "axial_b_MHz": {"HSE06": 1.07, "DD-PBE0": 1.04, "r²SCAN": 1.01, "PBEsol": 1.05, "PBEsol on the mesh": 1.06}, "principal_values_in_HSE06_MHz": [-34.9, -34.0, -31.3], "axis_of_b_in_HSE06": "0.72 -0.42 -0.56", "quadrupole_coupling_eQVzz/h_MHz": {"HSE06": -8.7, "DD-PBE0": -8.68, "r²SCAN": -8.47, "PBEsol": -9.07, "PBEsol on the mesh": -8.95}, "η_in_HSE06": 0.93}, {"nucleus": "⁶⁹Ga", "count": 1, "place_Å": "-0.82 -3.23 -1.26", "from_the_nearest_atom_with_the_most_spin_Å": 3.86, "neighbours": "4 N at 1.93 to 1.95 Å", "spin_on_each_atom": {"HSE06": -0.004, "DD-PBE0": -0.003, "r²SCAN": -0.005, "PBEsol": -0.001, "PBEsol on the mesh": 0.0}, "spin_in_its_sphere_in_HSE06": {"s": -0.006, "p": -0.01, "d": 0.009}, "isotropic_a_MHz": {"HSE06": -33.1, "DD-PBE0": -31.3, "r²SCAN": -33.3, "PBEsol": -26.4, "PBEsol on the mesh": -25.8}, "axial_b_MHz": {"HSE06": -0.41, "DD-PBE0": -0.46, "r²SCAN": -0.35, "PBEsol": -0.66, "PBEsol on the mesh": -0.65}, "principal_values_in_HSE06_MHz": [-33.9, -33.0, -32.4], "axis_of_b_in_HSE06": "0.44 -0.35 0.83", "quadrupole_coupling_eQVzz/h_MHz": {"HSE06": 10.8, "DD-PBE0": 10.7, "r²SCAN": 10.5, "PBEsol": 10.6, "PBEsol on the mesh": 10.5}, "η_in_HSE06": 0.19}], "agreement_between_methods": {"about": "Each is against HSE06. The overlap is 1 − Σ|s − s′|/Σ(|s| + |s′|) over all atoms, and is 1 where their spins are the same. The counts and the mean are over the shells above that have a principal value of 5 MHz or more in HSE06, and the mean is of the changes' sizes, in the principal value whose axis lies nearest to that of HSE06's largest.", "DD-PBE0": {"overlap_of_the_atoms'_spins": 0.97, "shells_with_the_same_sign_of_a": "8 of 8", "same_strongest_shell": true, "mean_change_in_the_largest_principal_value_percent": 4}, "r²SCAN": {"overlap_of_the_atoms'_spins": 0.95, "shells_with_the_same_sign_of_a": "8 of 8", "same_strongest_shell": false, "mean_change_in_the_largest_principal_value_percent": 9}, "PBEsol": {"overlap_of_the_atoms'_spins": 0.84, "shells_with_the_same_sign_of_a": "8 of 8", "same_strongest_shell": true, "mean_change_in_the_largest_principal_value_percent": 17}}, "host_crystal": {"space_group": "P6_3mc", "primitive_cell_Å": ["3.1839 0.0000 0.0000", "-1.5920 2.7574 0.0000", "0.0000 0.0000 5.1846"], "supercell_matrix": [[3, -1, 1], [-2, -3, 2], [1, -2, -2]], "nearest_image_Å": 12.6}, "run_times": ["a rough start in PBEsol or PBEsol+U, an HSE06 relaxation, and the couplings in HSE06 and then in the three other methods, and in PBEsol on a mesh, in VASP (155 atoms): 6,993 s on 32 vCPUs (AMD EPYC).", "a rough start in PBEsol or PBEsol+U and an HSE06 relaxation of the other state, in VASP (155 atoms): 1,968 s on 32 vCPUs (AMD EPYC)."]}